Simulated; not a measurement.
{"formula": "FeF2", "space_group": "Pbcn", "property": "orbital make-up of the electronic states", "method": {"name": "r²SCAN+U (U = 2.5 eV on Fe), with Löwdin's projections of the states", "program": "our DFT code", "known_error": "In our tests on eleven compounds of Cr to Ni, VASP's U, which acts on other orbitals than our DFT code's, gave the d states 1 to 9 points more of the valence edge, in one made the lowest empty state another band's, and moved the d states' centre up by up to 0.4 eV and the anion's p down by up to 0.6 in the five where those were compared, while another choice of orbitals often changes a share by 10 to 60% of itself."}, "notes": ["Our DFT code projects the states on free atoms' orbitals, made orthogonal by Löwdin's method, and our own script averages over energy, so counts and shares are approximate.", "A shell's centre is the mean energy of the middle 80% of its filled states, over all its element's atoms, and its marks are the means around their 10% and 90% points. Its count includes its share of the bonds, so a formally empty shell has one too.", "What a shell has below the lowest energy that is counted, as in the 2s bands of N, O and F, is left out, so its count can be short.", "Energies are from the valence-band top, and states are counted down to −12 eV. A shell may have gaps between its marks, so its centre is a mean and needn't be a level. Weight in a distant band can pull a mark far out, and the centre too.", "The U lowers the filled states of the shell that it acts on and raises the empty ones, so these figures depend on its size.", "The shares of the highest filled and the lowest empty state are means over any states that are degenerate with them. Those within 0.3 eV can differ, since a flatter band nearby can outweigh that state.", "The remaining notes are on the crystal's structure and ground state.", "In our tests on five chlorides and bromides, the gap in r²SCAN with a U was up to 1.5 eV too narrow. We have tested no fluoride, whose gap may be several eV too narrow.", "r²SCAN+U can choose the wrong magnetic order, or give one to a crystal that really has none."], "caution": "Some of these results are doubtful; see the notes after them.", "structure": {"cell": {"a": 4.819, "b": 5.621, "c": 5.411}, "sites": [["Fe", "4c", 0, 0.1556, 0.25], ["F", "8d", 0.2281, 0.1189, 0.5836]], "relaxed_in": "r²SCAN+U (U = 2.5 eV on Fe)", "starting_structure": "a calculated one from the Alexandria database"}, "values": {"filled_shells": {"Fe 3d": {"electrons_per_atom": 6.1, "centre_eV": -3.35, "lower_mark_eV": -6.7, "upper_mark_eV": -0.4}, "F 2p": {"electrons_per_atom": 5.7, "centre_eV": -5.49, "lower_mark_eV": -7.1, "upper_mark_eV": -3.4}}, "shares_within_0.3_eV_of_the_valence_band_top_percent": {"Fe 3d": 93, "F 2p": 6, "the rest": 1}, "shares_within_0.3_eV_of_the_conduction_band_bottom_percent": {"Fe 3d": 13, "F 2p": 2, "the rest": 85}, "shares_of_the_highest_filled_state_percent": {"Fe 3d": 89, "F 2p": 11}, "shares_of_the_lowest_empty_state_percent": {"Fe 3d": 6, "F 2p": 1, "the rest": 93}}, "ground_state": {"method": "r²SCAN+U", "program": "our DFT code", "energy_above_hull_meV_per_atom": 24, "magnetic_order": "antiferromagnetic"}, "notes_on_the_results": {"notes": ["The rest of the states lies in shells that aren't named, such as most elements' outer s, or in no orbital, as between the atoms. At the conduction-band bottom it is so large that the named shells are a poor description. Most metals' empty p shells aren't projected on, so their neighbours' counts and shares take in part of that weight.", "The remaining notes are on the crystal's structure and ground state.", "The crystal lies 24 meV per atom above another structure of this formula, a measured one (COD 9007536) in space group P4_2/mnm.", "The electrons with a U may settle in several states, and this is the lowest that a search found in this cell."]}, "run_times": {"this_property": ["Our DFT code, r²SCAN+U single point with density of states (12 atoms, 5×5×5 k-mesh, 1,200-point k-mesh for the density of states, spin-polarised): 45 s on 16 vCPUs (AMD EPYC)."]}}